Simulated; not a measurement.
{"formula": "AuCl3", "space_group": "P2_1/c", "property": "relaxed structure and ground state", "method": {"name": "r²SCAN", "program": "ABINIT 10.8.3", "in_general": "The crystal is relaxed with density functional theory in ABINIT, a plane-wave PAW code, using r²SCAN, a meta-GGA functional, with spin. DFT starts from a learned potential's guess (PET-MAD or PET-OMat) where that lies near the starting structure, and from the starting structure too where the guess goes far. A few collinear magnetic orders are tried wherever a moment survives, and the relaxation keeps the starting symmetry unless such an order lowers it. All this is at 0 K, for perfectly ordered crystals, without zero-point energy, spin–orbit coupling, a Hubbard U or long-range dispersion forces. ABINIT's PAW files are the JTH set, which was made with PBE."}, "structure": {"cell": {"a": 6.648, "b": 11.153, "c": 6.561, "beta": 113.68}, "sites": [["Au", "4e", 0.0398, 0.0868, 0.2331], ["Cl", "4e", 0.1873, 0.6601, 0.1139], ["Cl", "4e", 0.259, 0.0043, 0.0606], ["Cl", "4e", 0.3353, 0.1689, 0.5102]], "relaxed_in": "r²SCAN", "starting_structure": "a measured one from the Crystallography Open Database", "before_relaxation": {"space_group": "P2_1/c", "cell": {"a": 6.57, "b": 11.04, "c": 6.44, "beta": 113.3}, "sites": [["Au", "4e", 0.0415, 0.0868, 0.2337], ["Cl", "4e", 0.18, 0.662, 0.105], ["Cl", "4e", 0.258, 0.003, 0.059], ["Cl", "4e", 0.335, 0.169, 0.509]]}}, "values": {"volume_Å3_per_atom": 27.85, "density_g_per_cm3": 4.52, "formation_energy_eV_per_atom": -0.385, "band_gap_eV": 1.4, "least_direct_gap_eV": 1.48, "magnetic_order": "none"}, "measured": ["Measured at an unlisted temperature: a = 6.570 Å, b = 11.040 Å, c = 6.440 Å and β = 113.30° (Clark et al., Acta Crystallographica, 1958; COD 2310075). The relaxed volume is 3.8% larger. In the measured cell, the relaxed fractional coordinates put every atom within 0.07 Å of its measured place."], "notes_on_the_results": {"notes": ["Relaxed AuCl₃: space group P2_1/c, 16 atoms in the primitive cell, 27.85 Å³ per atom, 4.52 g/cm³", "Neighbours: Au has 4 Cl (2 at 2.27, 1 at 2.36 and 1 at 2.37 Å) [AuCl₄ square, angles 85 to 92°]. Cl1 has 1 Au at 2.27 Å. Cl2 has 2 Au at 2.36 and 2.37 Å (95° apart). Cl3 has 1 Au at 2.27 Å. The shortest Au–Au distance is 3.48 Å.", "The strongest bonds, judged by their lengths, form separate Au₂Cl₆ groups, and the shortest contact between those is Au–Cl at 3.56 Å.", "DFT ends in this structure both from the starting structure and from a learned potential's guess.", "Formation energy: −0.385 eV per atom, from fcc Au (space group Fm-3m) and Cl₂ molecules.", "Magnetism: no moments survive from a start with parallel spins.", "Band gap (r²SCAN): 1.40 eV, indirect, from the zone-boundary point k = (0.5, 0, 0) to a point near k = (0.58, 0, −0.42). The least direct gap is 1.48 eV, at a point near k = (0.58, 0, −0.26). Here k is in the reciprocal axes of the conventional cell."]}, "run_times": {"this_calculation": ["ABINIT, r²SCAN single point, 2 runs (16 atoms, 12 k-points, spin-polarised, light settings): 7.7 to 9.5 min each on 16 vCPUs (AMD EPYC).", "The learned potential PET-OMat, finite-difference Hessian to precondition DFT's relaxation, 3 runs (16 atoms): 9 to 12 s each on 4 vCPUs (AMD EPYC), summing to 32 s.", "ABINIT, r²SCAN relaxation, 3 runs (16 atoms): from 20 min (8 k-points, 8 steps) to 62 min (12 k-points, 10 steps) on 16 vCPUs, summing to 1.9 h.", "ABINIT, r²SCAN single point with band energies (16 atoms, 20 k-points, bands at 119 k-points): 12 min on 16 vCPUs (Intel Xeon).", "Together these used 38 vCPU-hours."]}}